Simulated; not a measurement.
{"formula": "LaYCo10", "space_group": "Pmmm", "property": "magnetic ground state among collinear orders", "method": {"name": "r²SCAN", "program": "dft", "known_error": "On metals of V to Ni other than oxides and halides in our tests, it told rightly whether a magnet has a net moment or is an antiferromagnet in 82 of 96, made strong magnets' net moments 14% too large on average, and gave moments to 13 of 22 that have no magnetic order. Its competing phases and elements may have used any of our builds. Put on one zero, their energies agreed within 0.13 meV per atom in nine of ten, but about one magnetic run in fifty ended in another state."}, "notes": ["The moments are spins alone, and a site's is that within a sphere whose radius is about 0.4 of its atom's shortest bond.", "A label such as Co1 counts that element's sites, in the structure's order.", "Moments that are too large can reverse the polarisation's sign, as they do in iron.", "r²SCAN puts the magnetic metals Cr, Fe and Co too low in energy beside many of their compounds, so one that has been made can seem unstable, most of all where that element is among its competing phases.", "In our tests r²SCAN made most magnetic metals' net moments too large, a few by over half. A weak moment can be several times too large, and even a large one may not be real."], "caution": "Some of these results are doubtful; see the notes after them.", "structure": {"cell": {"a": 3.865, "b": 4.952, "c": 8.959}, "sites": [["La", "1a", 0, 0, 0], ["Y", "1g", 0, 0.5, 0.5], ["Co", "1d", 0.5, 0, 0.5], ["Co", "1f", 0.5, 0.5, 0], ["Co", "2q", 0, 0, 0.3449], ["Co", "2r", 0, 0.5, 0.1736], ["Co", "4v", 0.5, 0.2563, 0.2595]], "relaxed_in": "r²SCAN", "starting_structure": "a calculated one from the Materials Project"}, "values": {"magnetic_order": "ferromagnetic", "kind_of_order_is_decided_in_this_method": true, "net_moment_μB_per_formula_unit": 15.66, "magnetisation_T": 1.06, "site_moments_μB": {"La": -0.26, "Y": -0.25, "Co1": 1.79, "Co2": 1.71, "Co3": 1.86, "Co4": 1.84, "Co5": 1.84}, "spin_polarisation_at_fermi_level_percent": -62, "list_of_orders": [{"order": "parallel spins", "energy_meV_per_magnetic_atom": 0}, {"order": "spins opposed in none of the Co1–Co3 pairs at 2.38 Å, none of the Co4–Co5 pairs at 2.41 Å, none of the Co3–Co5 pairs at 2.44 Å and all of the Co2–Co4 pairs at 2.48 Å", "energy_meV_per_magnetic_atom": 63}, {"order": "spins opposed in all of the Co1–Co3 pairs at 2.38 Å, none of the Co4–Co5 pairs at 2.41 Å, none of the Co3–Co5 pairs at 2.44 Å and none of the Co2–Co4 pairs at 2.48 Å", "energy_meV_per_magnetic_atom": 87}]}, "ground_state": {"method": "r²SCAN", "program": "dft", "energy_above_hull_meV_per_atom": 45}, "notes_on_the_results": {"notes": ["By their coarse meshes of k-points, the list's energies can be several meV off.", "The polarisation is averaged over about 0.1 eV, and is negative since it favours the minority spin.", "The opposed moments on La are too small to count in the order's name, and over 0.5 μB they would make it ferrimagnetic.", "This is the lowest state found from 35 collinear starts. The list's distances and energies, per Co, are from rougher runs with fewer k-points, on the structure relaxed from parallel spins. The list leaves out further states, from +101 up."]}}